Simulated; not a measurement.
{"formula": "HfTi2N2", "space_group": "Immm", "property": "relaxed structure and formation energy", "method": {"name": "r²SCAN", "program": "dft", "known_error": "On compounds other than oxides and halides in our tests, it missed measured formation enthalpies by 0.06 eV per atom and volumes by 1.6% on average. Its competing phases and elements may have used any of our builds. Put on one zero, their energies agreed within 0.13 meV per atom in nine of ten, but about one magnetic run in fifty ended in another state."}, "notes": ["A learned potential took the relaxation's first steps, and DFT finished it. No distortion of lower symmetry was looked for, except any that an order of spins or orbitals brings, so the crystal may be unstable against one.", "The values with spin–orbit coupling rest on a further run, with no atom moved. All the others leave it out.", "The hull is built from a list of measured and predicted phases of these elements, in the same method. Most of those were relaxed by a learned potential and then loosely by DFT, which in a few left the potential's cell as it was.", "In our tests the cohesive energies of 22 transition metals missed by 0.4 eV per atom on average, and a compound carries its elements' errors in proportion.", "The states at the Fermi level are averaged over about 0.1 eV.", "The formation energy is relative to hcp Hf, ω-Ti (lower in r²SCAN than its usual form) and N₂ molecules.", "Our list of phases has no other structure of this formula, so none was compared."], "structure": {"cell": {"a": 3.118, "b": 4.107, "c": 9.609}, "sites": [["Hf", "2a", 0, 0, 0], ["Ti", "4i", 0, 0, 0.3113], ["N", "4j", 0.5, 0, 0.165]], "relaxed_in": "r²SCAN", "before_relaxation": {"source": "a calculated one from the Alexandria database", "space_group": "Immm", "cell": {"a": 3.13, "b": 4.131, "c": 9.637}, "sites": [["Hf", "2a", 0, 0, 0], ["Ti", "4i", 0, 0, 0.3109], ["N", "4j", 0.5, 0, 0.1646]]}}, "values": {"formation_energy_eV_per_atom": -1.676, "energy_above_hull_meV_per_atom": 0, "cohesive_energy_eV_per_atom": 6.74, "band_gap_eV": 0.0, "states_at_fermi_level_per_eV_per_atom": 0.4, "unenhanced_sommerfeld_coefficient_mJ_per_K2_per_mol_of_atoms": 0.95, "density_g_per_cm3": 8.16, "volume_Å3_per_atom": 12.3, "magnetic_order": "none", "formation_energy_with_spin_orbit_eV_per_atom": -1.674, "band_gap_with_spin_orbit_eV": 0.0, "states_at_fermi_level_with_spin_orbit_per_eV_per_atom": 0.4, "dimensions_of_bonding": 3, "is_polar": false, "nearest_neighbours_Å": {"Ti–N": 2.07, "Hf–N": 2.22}, "neighbours": {"Hf": "4 N at 2.22 Å, 10 Ti (2 at 2.99 and 8 at 3.15 Å) and 2 Hf at 3.12 Å", "Ti": "4 N (2 at 2.07 and 2 at 2.10 Å), 6 Ti (4 at 2.83 and 2 at 3.12 Å) and 5 Hf (1 at 2.99 and 4 at 3.15 Å)", "N": "4 Ti (2 at 2.07 and 2 at 2.10 Å) and 2 Hf at 2.22 Å"}, "lowest_mixture_of_other_formulas": [{"formula": "Hf2Ti2N3", "space_group": "C2/m", "share_of_atoms": 0.7, "formation_energy_eV_per_atom": -1.745, "structure_is_from": "Alexandria"}, {"formula": "Ti2N", "space_group": "P4_2/mnm", "share_of_atoms": 0.3, "formation_energy_eV_per_atom": -1.458, "structure_is_from": "the Materials Project"}], "energy_above_that_mixture_meV_per_atom": -17}, "notes_on_the_results": {"notes": ["Through its 4 N, Hf shares edges with 2 Hf and 2 Ti, and corners with 12 Ti. Through its 4 N, Ti shares edges with 1 Hf and 4 Ti, and corners with 6 Hf and 4 Ti (Ti–N–Ti 96 to 167°).", "The relaxed crystal is itself among the listed phases, one from Alexandria.", "No lower state came from starting with parallel spins."]}, "run_times": {"relaxation_and_ground_state": ["The learned potential PET-MAD, first guess at the structure, which DFT may not use (5 atoms): 14 s on 4 vCPUs (Intel Xeon).", "r²SCAN single point, 5 runs (5 atoms): from 6 s (540 k-points, spin-polarised, light settings) to 26 s (1,536 k-points) on 4 vCPUs, summing to 61 s.", "r²SCAN relaxation (5 atoms, 576 k-points, 6 steps): 12 s on 4 vCPUs (Intel Xeon).", "r²SCAN single point with band energies (5 atoms, 800 k-points, bands at 598 k-points): 13 s on 4 vCPUs (AMD EPYC).", "r²SCAN single point with density of states (5 atoms, 384 k-points, 3,072-point k-mesh for the density of states): 10 s on 4 vCPUs (Intel Xeon).", "r²SCAN+SOC single point with density of states (5 atoms, 384 k-points, 3,072-point k-mesh for the density of states): 15 s on 16 vCPUs (AMD EPYC).", "Together these used 11 vCPU-minutes."]}}